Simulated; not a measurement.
{"what": "The passage of one Co atom through graphene with a single C vacancy, at 6% biaxial tension.", "series": ["Metals through graphene with a single C vacancy, at 6% biaxial tension (the metal changes)", "Co through graphene with a single C vacancy, under biaxial tension (the strain changes)"], "method": "Plane-wave PAW DFT in our DFT code, with a smooth cutoff about 510 eV, Gaussian smearing of 0.05 eV, a dipole correction and a search for lower electronic states at each minimum and top. Structures, and every value that names no other method, are from r²SCAN+rVV10 on a shifted 2×2 k-mesh, at its own lattice constant. The values of HSE06+rVV10, rev-vdW-DF2, RPBE are single points at those structures, and not their own minima or saddles. HSE06's rVV10 has our DFT code's own fitted damping. RPBE has no dispersion. Each value under energies includes the change that r²SCAN+rVV10 gave on a shifted 4×4 k-mesh. The periodic cell is neutral, with one guest, and the sheet free-standing, with no substrate, metal film or field. Energies are static, with no zero-point or thermal terms, and with collinear spin and no spin–orbit coupling.", "search": "The learned potential PET-MAD-S 1.6 proposed the structures: it dropped the atom on up to ten spots of each face (or of one, where they're alike) and put it at 16 random places in the sheet, all within 2.3 Å of the defect's middle, and relaxed 1 way through, of which 1 had its minima relaxed in DFT. The minima and tops given here were then relaxed in r²SCAN+rVV10, with every atom free and the cell fixed, the tops by a climbing elastic band. The atom was also dropped into the widest channel in r²SCAN+rVV10 itself. The path is the lowest over all those hops, which may be joined through copies by symmetry. Hops that looked far lower than the highest weren't climbed. No path was tried on which the atom stays behind in place of one of the sheet's, so a lower route may exist.", "lab_check": "The barriers are unchecked, as we found no measured one for a metal's passage through a known opening. Against related measurements, mostly on supported sheets or bulk crystals, r²SCAN+rVV10 missed two of our marks. Taking a top under the free atom's energy plus 0.3 eV as passable, it gave 4 of 5 reported outcomes (3 of them inferred with DFT's help), but not the only one that was blocked, Au at bilayer silica. For K on graphene it gave a binding 46% (0.46 eV) stronger, and a height just over 7% lower, than those on graphite, against marks of 25% and 7%. It met our marks on 6 bond lengths in graphene's holes (1.2% off on average; 4 are EXAFS fits of N-doped carbon powders) and on adatoms' sites and magnetism (5 of 6 right, but not Co's site).", "known_errors": "The search can miss a lower path or minimum. A second one, with other random starts and twice the effort, moved 5 of 58 random cases' barriers by over 0.1 eV: one down by 0.4 eV (53%), and four up by 8 to 14%. Another learned potential led DFT to a barrier over 0.1 eV lower in 2 of 27 (by 4 to 5%), and to such a deeper minimum in 1 of 28 (by 7% of its binding). Cells about twice as large moved 10 barriers by 0.05 eV on average (1.5% of their mean, but 45% of the smallest), and their binding energies by up to 7%, though the cases that depend most on the k-mesh weren't among them. In 4 cases VASP, on the same structures, differed by up to 0.02 eV in the barrier (at most 8%) and up to 0.13 eV in the binding energy (29% of that one).", "definitions": "A minimum counts if the guest has pulled none of the sheet's atoms from its place and lies within 3.1 Å of the defect's axis, or else only where no other was found. A landing is the lowest such one that an atom dropped from that side relaxed into, which can lie within the sheet, or at which the proposed paths stopped at over 0.5 Å from the middle on that side, if the way from there has the same top. A barrier is the path's top over that landing, so it leaves out the energy to get away again afterwards. The binding energy is the free atom's and the empty sheet's, less that of the deepest minimum that counts, which needn't lie on the path. A height is over the sheet's middle plane, as that lies about the atom. The solid metal is hcp Co.", "empty_sheet": {"cell": "C71", "unstrained_lattice_constant_A": 2.455, "faces_are_alike": true, "widest_straight_channel_radius_to_the_nuclei_A": 1.75, "buckling_A": 0.0, "cell_moment_muB": {"r²SCAN+rVV10": 2.0, "HSE06+rVV10": 2.0, "rev-vdW-DF2": 2.0, "RPBE": 2.0}, "work_function_of_the_upper_face_eV": 4.76, "about": "This is the lowest form that was found from starts near the plain cut. One whose atoms have hopped to other sites could be lower.", "largest_move_as_the_opening_relaxed_A": 0.28}, "free_atom_moment_muB": {"r²SCAN+rVV10": 3.0, "HSE06+rVV10": 3.0, "rev-vdW-DF2": 3.0, "RPBE": 3.0}, "outcome": "In r²SCAN+rVV10 the opening holds the atom 6.4 eV more tightly than the perfect sheet does, so getting away costs more than passing.", "energies": {"barrier_from_above_eV": {"r²SCAN+rVV10": 1.21, "HSE06+rVV10": 1.23, "rev-vdW-DF2": 1.04, "RPBE": 1.17}, "binding_energy_eV": {"r²SCAN+rVV10": 7.81, "HSE06+rVV10": 6.86, "rev-vdW-DF2": 8.57, "RPBE": 7.66}, "top_over_the_free_atom_eV": {"r²SCAN+rVV10": -6.6, "HSE06+rVV10": -5.63, "rev-vdW-DF2": -7.53, "RPBE": -6.5}, "deepest_minimum_over_the_solid_metal_eV": {"r²SCAN+rVV10": -2.92}, "top_over_the_solid_metal_eV": {"r²SCAN+rVV10": -1.71}, "deepest_minimum_over_an_adatom_on_the_perfect_sheet_eV": {"r²SCAN+rVV10": -6.4, "HSE06+rVV10": -6.15, "rev-vdW-DF2": -6.79, "RPBE": -6.61}, "top_over_an_adatom_on_the_perfect_sheet_eV": {"r²SCAN+rVV10": -5.18, "HSE06+rVV10": -4.92, "rev-vdW-DF2": -5.76, "RPBE": -5.44}}, "agreement": {"barrier_from_above": "The 4 functionals span 0.19 eV (16% of r²SCAN+rVV10's value), and agree on the sign.", "binding_energy": "The 4 functionals span 1.71 eV (22% of r²SCAN+rVV10's value), and agree on the sign.", "top_over_the_free_atom": "The 4 functionals span 1.90 eV (29% of r²SCAN+rVV10's value), and agree on the sign."}, "rates": {"about": "log₁₀ of the passages a second of an atom at the upper landing, by Arrhenius's law with an assumed, and not calculated, attempt frequency of 10¹³ per second. It leaves out getting away on the far side, and the atom's leaving by easier ways.", "at_100_C": {"r²SCAN+rVV10": -3.3, "HSE06+rVV10": -3.6, "rev-vdW-DF2": -1.0, "RPBE": -2.8, "spread_in_decades": 2.6}, "at_400_C": {"r²SCAN+rVV10": 3.9, "HSE06+rVV10": 3.8, "rev-vdW-DF2": 5.2, "RPBE": 4.2, "spread_in_decades": 1.4}}, "landing_from_above": {"height_A": 0.7, "nearest_neighbours_A": {"C": [1.81, 1.81, 1.81]}, "guest_hirshfeld_moment_muB": 0.31, "guest_bader_charge_e": 0.72, "largest_move_of_a_sheet_atom_A": 0.13, "cell_moment_muB": {"r²SCAN+rVV10": 1.0, "HSE06+rVV10": 1.0, "rev-vdW-DF2": 0.99, "RPBE": 1.0}, "work_function_of_the_upper_face_eV": 4.6}, "top_of_the_path": {"height_A": -0.0, "nearest_neighbours_A": {"C": [1.76, 1.76, 1.77]}, "guest_hirshfeld_moment_muB": 0.06, "guest_bader_charge_e": 0.6, "largest_move_of_a_sheet_atom_A": 0.05, "cell_moment_muB": {"r²SCAN+rVV10": 0.01, "HSE06+rVV10": 3.0, "rev-vdW-DF2": 0.0, "RPBE": 0.0}, "about_the_moments": "On the finer k-mesh r²SCAN+rVV10 gives the cell 0.74 μB, so these moments, and the splitting of any levels, come partly from the coarser one.", "work_function_of_the_upper_face_eV": 4.93, "energy_of_bending_the_sheet_alone_eV": 0.13}, "path": {"about": "From above to below, in r²SCAN+rVV10, without the finer mesh. Energies count from the landing from above, and the images' include the smearing's entropy.", "steps": [{"minimum_eV": 0.0, "height_A": 0.7, "nearest_neighbours_A": {"C": [1.81, 1.81, 1.81]}}, {"hop": "climbed", "top_eV": 1.24, "images_height_A": [0.7, 0.48, -0.0, -0.47, -0.7], "images_eV": [0.0, 0.19, 1.23, 0.2, 0.0], "images_cell_moment_muB": [1.0, 1.0, 1.0, 1.0, 1.0]}, {"minimum_eV": 0.0, "height_A": -0.7, "nearest_neighbours_A": {"C": [1.81, 1.81, 1.81]}}], "crosses_this_far_from_the_axis_A": 0.0}, "structures": {"about": "Cartesian positions in Å, from r²SCAN+rVV10, of the guest and of 24 of the sheet's atoms about its way.", "cell": [[15.612, 0.0, 0.0], [-7.806, 13.521, 0.0], [0.0, 0.0, 14.0]], "empty": ["C 1.52 -0.88 0.00", "C -1.30 2.32 0.00", "C 0.02 1.78 0.00", "C -1.31 3.82 0.00", "C 1.34 -2.29 0.00", "C 2.64 -3.04 0.00", "C 2.65 -0.02 0.00", "C 3.95 -0.77 0.00", "C 1.32 2.34 0.00", "C 2.62 1.53 0.00", "C 0.00 4.55 0.00", "C 1.32 3.83 0.00", "C 3.93 -2.27 0.00", "C 3.90 2.26 0.00", "C -3.96 -0.77 0.00", "C -3.94 -2.28 0.00", "C -2.65 -3.06 0.00", "C -2.66 -0.03 0.00", "C -1.53 -0.91 0.00", "C -3.90 2.25 0.00", "C -2.61 1.51 0.00", "C 0.00 -4.51 0.00", "C -1.36 -2.31 0.00", "C -0.01 -3.04 0.00"], "landing_from_above": ["Co 0.00 0.00 0.73", "C 1.46 -0.84 0.07", "C -1.31 2.32 0.02", "C 0.00 1.68 0.07", "C -1.31 3.81 0.00", "C 1.35 -2.30 0.02", "C 2.64 -3.04 0.00", "C 2.67 -0.02 0.02", "C 3.95 -0.76 0.00", "C 1.31 2.32 0.02", "C 2.63 1.52 0.01", "C 0.00 4.54 0.00", "C 1.31 3.81 0.00", "C 3.93 -2.27 0.00", "C 3.91 2.26 0.00", "C -3.95 -0.76 0.00", "C -3.93 -2.27 0.00", "C -2.64 -3.04 0.00", "C -2.67 -0.02 0.02", "C -1.46 -0.84 0.07", "C -3.91 2.26 0.00", "C -2.63 1.52 0.02", "C 0.00 -4.51 0.00", "C -1.35 -2.30 0.02", "C 0.00 -3.03 0.01"], "top_of_the_path": ["Co 0.00 0.00 0.00", "C 1.53 -0.89 0.00", "C -1.33 2.35 0.00", "C 0.00 1.76 0.00", "C -1.32 3.83 0.00", "C 1.37 -2.33 0.00", "C 2.65 -3.06 0.00", "C 2.70 -0.02 0.00", "C 3.97 -0.77 0.00", "C 1.33 2.35 0.00", "C 2.64 1.52 0.00", "C 0.00 4.56 0.00", "C 1.32 3.82 0.00", "C 3.95 -2.28 0.00", "C 3.91 2.26 0.00", "C -3.97 -0.77 0.00", "C -3.94 -2.28 0.00", "C -2.65 -3.06 0.00", "C -2.70 -0.02 0.00", "C -1.53 -0.88 0.00", "C -3.91 2.26 0.00", "C -2.64 1.52 0.00", "C 0.00 -4.52 0.00", "C -1.37 -2.32 0.00", "C 0.00 -3.05 0.00"]}, "run_times": ["relaxation with r²SCAN+rVV10 in our DFT code (2 atoms): 4 s on 8 vCPUs (AMD EPYC).", "starting structures, relaxed by the learned potential PET-MAD-S 1.6 (71 atoms): 57 s on 4 vCPUs (AMD EPYC).", "r²SCAN+rVV10 relaxations in our DFT code, with searches for lower electronic states, 17 runs (71 to 72 atoms): 136 to 431 s each on 16 vCPUs (AMD EPYC, Intel Xeon).", "a search for resting places and paths, by the learned potential PET-MAD-S 1.6 (72 atoms): 283 s on 8 vCPUs (AMD EPYC).", "r²SCAN+rVV10 climbing elastic band in our DFT code, with a search for lower electronic states at its top (72 atoms): 3,125 s on 16 vCPUs (Intel Xeon).", "single points in our DFT code, with searches for lower electronic states, by r²SCAN+rVV10, rev-vdW-DF2, RPBE, 4 runs (1 to 72 atoms): 174 to 883 s each on 16 vCPUs (AMD EPYC).", "HSE06+rVV10 single point in our DFT code, started from r²SCAN+rVV10's, with searches for lower electronic states, 4 runs (1 to 72 atoms): 36 to 213 s each on one H200.", "single points in our DFT code, with searches for lower electronic states, by r²SCAN+rVV10 (71 atoms): 161 s on 16 vCPUs (AMD EPYC).", "r²SCAN+rVV10 relaxation of the solid metal in our DFT code (2 atoms): 12 s on 8 vCPUs (AMD EPYC)."]}